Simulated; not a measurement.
{"formula": "CsRbReS4", "space_group": "P2_1/m", "property": "plasma frequency and Fermi velocity", "method": {"name": "r²SCAN+rVV10", "program": "The DFT code and BoltzTraP2 26.3.1", "known_error": "In our tests on 28 metals, its plasma frequencies missed the measured ones by 13% in the median and were mostly too high, most of all in the magnets Fe and FeSn, at 1.7 and 2.6 times the measured."}, "notes": ["BoltzTraP2 interpolated the bands from 994 irreducible k-points. The sums over the Fermi surface are at 300 K, without spin–orbit coupling. The plasma frequency is Drude's, unscreened. All electrons are taken to have one mean free path λ, which isn't calculated. Correlations that make electrons heavier are left out.", "These are the figures of the magnetic order that is given, and can change much with that order.", "The remaining notes are on the crystal's structure and ground state.", "The magnetic orders were compared without spin–orbit coupling, which is strong on Re, and can change which is lowest.", "r²SCAN+rVV10 can give a metal moments that are too large, or that the real one lacks, and can choose the wrong order."], "structure": {"cell": {"a": 6.636, "b": 6.963, "c": 9.94, "beta": 110.92}, "sites": [["Cs", "2e", 0.1137, 0.25, 0.3855], ["Rb", "2e", 0.2912, 0.25, 0.9875], ["Re", "2e", 0.6546, 0.25, 0.7708], ["S", "2e", 0.8067, 0.25, 0.0063], ["S", "2e", 0.8988, 0.25, 0.6723], ["S", "4f", 0.4524, -0.0025, 0.7043]], "relaxed_in": "r²SCAN+rVV10", "starting_structure": "a calculated one from the Alexandria database"}, "values": {"plasma_frequency_eV": 0.67, "rms_fermi_velocity_1e5_m_per_s": 1.08, "resistivity_times_mean_free_path_1e-16_ohm_m2": 129, "lowest_plasma_frequency_eV": 0.49, "highest_plasma_frequency_eV": 0.86, "resistivity_times_mean_free_path_along_best_axis_1e-16_ohm_m2": 85.0, "resistivity_times_mean_free_path_along_worst_axis_1e-16_ohm_m2": 210, "spin_polarisation_of_current_percent": 100}, "ground_state": {"method": "r²SCAN+rVV10", "program": "dft", "energy_above_hull_meV_per_atom": 14, "magnetic_order": "ferromagnetic"}, "notes_on_the_results": {"notes": ["The plasma frequency is 0.86 eV along b, 0.60 at 8° from c and 0.49 at 8° from the normal to the bc plane, with a root mean square of 0.67.", "The resistivity times λ is 85.0 × 10⁻¹⁶ Ω m² along b, 149 at 9° from c and 210 at 9° from the normal to the bc plane, with a harmonic mean of 129.", "The mean plasma frequency is 0.67 eV for the majority spin and 0.00 eV for the minority spin, which add in squares. In these sums the two spins have 0.45 and 0.00 states per eV and atom. With one relaxation time, the current's spin polarisation is 100%, in favour of the majority spin."]}, "run_times": {"this_property": ["r²SCAN+rVV10 single point with band energies, 7 runs (14 atoms, 224 k-points, spin-polarised): from 23 s (bands at 63 k-points) to 2.2 min (bands at 320 k-points) on 16 vCPUs, summing to 6.6 min.", "BoltzTraP2, band interpolation and Boltzmann transport, 4 runs (14 atoms, 6 bands): from 3 s (63 irreducible k-points) to 6 s (994 irreducible k-points) on 4 vCPUs (AMD EPYC), summing to 15 s.", "Together these used 1.8 vCPU-hours."]}}